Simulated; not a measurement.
{"formula": "MnPtGe", "space_group": "P-6m2", "property": "relaxed structure and formation energy", "method": {"name": "r²SCAN", "program": "our DFT code", "known_error": "On magnetic metals in our tests, it missed measured formation enthalpies by 0.08 eV per atom and volumes by 2% on average. Its competing phases and elements may have used any of our builds. Put on one zero, their energies agreed within 0.13 meV per atom in nine of ten, but about one magnetic run in fifty ended in another state."}, "notes": ["A learned potential took the relaxation's first steps, and DFT finished it. No distortion of lower symmetry was looked for, except any that an order of spins or orbitals brings, so the crystal may be unstable against one.", "The values with spin–orbit coupling rest on a further run, with no atom moved and the spins started along c. All the others leave it out. In our tests on six compounds, our DFT code and VASP differed by 0.01 eV per atom on average in the coupling's effect on the formation energy.", "The hull is built from a list of measured and predicted phases of these elements, in the same method. Most of those were relaxed by a learned potential and then loosely by DFT, which in a few left the potential's cell as it was.", "In our tests the cohesive energies of 22 transition metals missed by 0.4 eV per atom on average, and a compound carries its elements' errors in proportion.", "The states at the Fermi level are averaged over about 0.1 eV.", "The formation energy is relative to antiferromagnetic δ-Mn (lower in r²SCAN than its usual form), fcc Pt and diamond Ge.", "r²SCAN can give a metal moments that are too large, or that the real one lacks, and can choose the wrong order.", "r²SCAN's large moments on Mn made several metals' volumes over 5% too large in our tests."], "values": {"formation_energy_eV_per_atom": -0.445, "energy_above_hull_meV_per_atom": 61, "cohesive_energy_eV_per_atom": 4.71, "band_gap_eV": 0.0, "states_at_fermi_level_per_eV_per_atom": 0.35, "unenhanced_sommerfeld_coefficient_mJ_per_K2_per_mol_of_atoms": 0.82, "density_g_per_cm3": 11.55, "volume_Å3_per_atom": 15.47, "magnetic_order": "ferromagnetic", "kind_of_order_is_decided_in_this_method": true, "net_moment_μB_per_formula_unit": 3.94, "formation_energy_with_spin_orbit_eV_per_atom": -0.429, "band_gap_with_spin_orbit_eV": 0.0, "states_at_fermi_level_with_spin_orbit_per_eV_per_atom": 0.32, "dimensions_of_bonding": 3, "is_polar": false, "nearest_neighbours_Å": {"Pt–Ge": 2.47, "Mn–Pt": 2.87}, "neighbours": {"Mn": "6 Pt at 2.87 Å, 6 Ge at 2.87 Å and 2 Mn at 2.94 Å", "Pt": "3 Ge at 2.47 Å, 6 Mn at 2.87 Å and 2 Pt at 2.94 Å", "Ge": "3 Pt at 2.47 Å, 6 Mn at 2.87 Å and 2 Ge at 2.94 Å"}, "lowest_mixture_of_other_formulas": [{"formula": "MnPt", "space_group": "P4/mmm", "share_of_atoms": 0.667, "formation_energy_eV_per_atom": -0.76, "structure_is_from": "the Materials Project"}, {"formula": "Ge", "share_of_atoms": 0.333}], "energy_above_that_mixture_meV_per_atom": 61}, "measured": ["Measured on MnPtGe (P-62c): saturation moment per atom 1.1 μB (powder, 1.8 K, SQUID magnetometry)."], "structure": {"cell": {"a": 4.272, "c": 2.936}, "sites": [["Mn", "1a", 0, 0, 0], ["Pt", "1d", "1/3", "2/3", 0.5], ["Ge", "1f", "2/3", "1/3", 0.5]], "relaxed_in": "r²SCAN", "before_relaxation": {"source": "a calculated one from the Alexandria database", "space_group": "P-6m2", "cell": {"a": 4.289, "c": 2.895}, "sites": [["Mn", "1a", 0, 0, 0], ["Pt", "1d", "1/3", "2/3", 0.5], ["Ge", "1f", "2/3", "1/3", 0.5]]}}, "notes_on_the_results": {"notes": ["Another structure of this formula, one built by analogy with a form of MnNiGe, in space group Pnma, lies 22 meV per atom below the crystal. That structure has a formation energy of −0.468 eV per atom and 16.1 Å³ per atom, and is listed with 12 atoms in its primitive cell. On its own mesh of k-points, that structure's gap is zero in r²SCAN."]}, "run_times": {"relaxation_and_ground_state": ["The learned potential PET-OMat, first guess at the structure, which DFT may not use (3 atoms): 9 s on 4 vCPUs (AMD EPYC).", "Our DFT code, r²SCAN single point, 13 runs (spin-polarised): from 4 s (3 atoms, 216 k-points) to 21 s (6 atoms, 936 k-points) on 4 vCPUs (AMD EPYC), summing to 2.0 min.", "Our DFT code, r²SCAN single point, 3 runs (12 atoms, spin-polarised): from 10 s (400 k-points, light settings) to 27 s (468 k-points, light settings) on 16 vCPUs, summing to 54 s.", "Our DFT code, r²SCAN relaxation (3 atoms, 1,053 k-points, spin-polarised, 6 steps): 8 s on 4 vCPUs (AMD EPYC).", "Our DFT code, r²SCAN relaxation, 4 runs (spin-polarised): from 7 s (6 atoms, 392 k-points, 5 steps) to 77 s (12 atoms, 468 k-points, 4 steps) on 16 vCPUs, summing to 1.8 min.", "Our DFT code, r²SCAN single point with band energies (3 atoms, 5,888 k-points, bands at 336 k-points, spin-polarised): 27 s on 4 vCPUs (AMD EPYC).", "Our DFT code, r²SCAN single point with density of states (3 atoms, 3,920 k-points, spin-polarised): 18 s on 4 vCPUs (AMD EPYC).", "Our DFT code, r²SCAN+SOC single point with density of states (3 atoms, 3,920 k-points): 12 s on 16 vCPUs (AMD EPYC).", "Together these used 58 vCPU-minutes."]}}